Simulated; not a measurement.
{"fragment": "HfCl", "formula": "HfCl", "face": "HfSi(210)", "about": "Part of a network of reactions for the thermal atomic layer deposition of HfSi on itself. The slab was cut from the crystal at rev-vdW-DF2's lattice (a = 6.878, b = 3.778, c = 5.234 Å), and is 6.0 Å thick, with its lowest 42% of atoms held and Si outermost. In rev-vdW-DF2 it had the lowest surface energy of 39 endings of 9 low-index faces that aren't polar, each in its smallest cell, at chemical potentials midway between those of the film's equilibria with its two neighbouring solids. In rev-vdW-DF2's tests of this slab with Cl, CO and an adatom, a finer k-mesh than the energies' moved an energy of adsorption by up to 0.004 eV (0.2%), a wider cell (where the site was the same) by 0.009 eV (0.5%), and more held layers by 0.07 eV (4.1%), where the percentages are of those energies' mean size.", "method": "Plane-wave PAW DFT. rev-vdW-DF2 made the structures and vibrations, from starts that learned potentials proposed, and r²SCAN+rVV10, optB88-vdW and RPBE are single points on those structures. optB88-vdW is close kin to rev-vdW-DF2, so their agreement shows little, and RPBE has no dispersion, so it binds large fragments too weakly. A star marks what is adsorbed. Each fragment is alone in its cell on a clean face, where a film that grows is crowded and rough. Energies are electronic, with no zero-point energy unless they say so. The slab is Hf24Si24, with its lowest 20 atoms held, in a cell of 1.07 nm² by 22.5 Å, with a dipole correction. Its k-mesh is 2×2 shifted for structures and 3×3 for energies, which are extrapolated from a Gaussian smearing of 0.2 eV. Each energy had a search for lower electronic states. rev-vdW-DF2's also tested for a magnet, and the other methods have spin only where it found one. Free molecules and solids were relaxed in rev-vdW-DF2 too, in cells and meshes of their own, and each method has one cutoff for them and the slab. Atoms count as bonded within 1.22 times the sum of their covalent radii plus 0.1 Å, and hollows of different stacking aren't told apart. Wavenumbers are with the slab held still, so by the reduced mass the stretch of a bond to one of its atoms is too low, by up to about half where that atom is much the lighter.", "search": "The learned potential PET-MAD relaxed 40 starts, which were made by docking it at random sites. It then tried 16 changes to the lowest. Another learned potential relaxed 48 more starts. DFT relaxed 5 of the proposed structures.", "known_errors": ["Against 9 binding energies of H, O and small molecules on Ru, Rh and Ir, derived from measurements, the mean absolute error was 0.33 eV (29% of the mean size) in rev-vdW-DF2, 0.49 (43%) in r²SCAN+rVV10, 0.33 (29%) in optB88-vdW and 0.29 (25%) in RPBE. In rev-vdW-DF2, all of them were too strong. RPBE's error is mostly that of NH₃ and two alkanes, which it binds too weakly or not at all. In rev-vdW-DF2, 7 differences between them of over 0.2 eV (0.61 on average) were 25% off, and 100% had the right sign. So rev-vdW-DF2 missed our pass mark (0.2 eV and 25%, with differences under 50% off and 85% right in sign). Trends between faces are barely tested. No measured case had a halogen, a precursor or a large ligand, or was on Mo or a compound.", "In all 26 whole reactions that were checked against tabulated enthalpies (of metal halides, carbonyls and RuO₄), all four methods put the way from the gaseous precursor to the film too far uphill, by a mean 1.6 to 1.9 eV a molecule (47% to 57% of the mean size). Their spread doesn't show this error, and how it's shared among the steps is unknown.", "A random 75 early fragments were searched again, about three times as hard and from another seed. In rev-vdW-DF2 that found a state over 0.1 eV lower (3% of a mean formation energy) in 6 of them, by at most 0.8 eV. The larger ones among them had had about 50 to 65 starts on PET-MAD, where later ones have 112."], "formation_energy_eV": {"reaction": "Hf(solid) + HCl(g) → HfCl* + 0.5 H2(g)", "rev-vdW-DF2": -1.27, "r²SCAN+rVV10": -1.26, "optB88-vdW": -1.31, "RPBE": -0.88, "range": "0.43 eV, 36% of their mean size (0.05 eV without RPBE)", "signs": "agree"}, "in_rev-vdW-DF2": {"bonded": "Hf to 4 Hf and 2 Si; Cl to 1 Hf", "bonds_to_the_slab_Å": {"Hf1–Si(s)": [2.5, 2.78], "Hf1–Hf(s)": [3.09, 3.13, 3.18, 3.78], "Cl2–Hf(s)": [2.72]}, "own_bonds_Å": {"Hf1–Cl2": 2.44}, "bader_charge_e": 0.25, "bader_charges_e": {"Hf1": 0.94, "Cl2": -0.69}, "work_function_eV": {"clean": 4.4, "with_it": 4.07}, "d_band_centre_of_the_bonded_atoms_when_clean_eV": 1.42, "largest_move_of_a_slab_atom_Å": 0.41, "wavenumbers_cm-1": "56 73 87 130 146 285", "poses_and_their_eV_above_it_on_the_structures_mesh": [["Hf to 4 Hf and 2 Si; Cl to 1 Hf", 0.0], ["Hf to 4 Hf and 2 Si", 0.05], ["Hf to 4 Hf and 2 Si; Cl to 1 Hf", 0.18], ["Hf to 4 Hf and 2 Si; Cl to 1 Hf", 0.2]], "structure_Å": "Hf1 0.00 0.00 1.36; Cl2 -0.94 2.01 2.37; Si(s) -0.41 -0.03 -1.11; Hf(s) -3.06 0.00 -0.86; Hf(s) 2.00 1.15 -0.82; Hf(s) -0.92 2.49 -0.31; Hf(s) 1.43 -2.06 -0.45; Si(s) -1.28 -2.13 0.10"}, "run_times": ["a search for a fragment's poses with the learned potential PET-MAD (50 atoms): 66 s on 16 vCPUs (Intel Xeon).", "relaxations with a learned potential, and not DFT (50 atoms): 4 s on one shared H100.", "rev-vdW-DF2 relaxation of a slab, 6 runs (48 to 50 atoms): 69 to 215 s each on 16 vCPUs (AMD EPYC, Intel Xeon).", "rev-vdW-DF2 single point on a slab, with a search for lower electronic states, 4 runs (48 to 50 atoms): 25 to 1,012 s each on 16 vCPUs (AMD EPYC, Intel Xeon).", "r²SCAN+rVV10 single point on a slab, with a search for lower electronic states, 2 runs (48 to 50 atoms): 90 to 168 s each on 16 vCPUs (AMD EPYC, Intel Xeon).", "optB88-vdW single point on a slab, with a search for lower electronic states, 2 runs (48 to 50 atoms): 50 to 61 s each on 16 vCPUs (AMD EPYC).", "RPBE single point on a slab, with a search for lower electronic states, 2 runs (48 to 50 atoms): 24 to 88 s each on 16 vCPUs (AMD EPYC, Intel Xeon).", "rev-vdW-DF2 force constants of an adsorbate by finite differences in the DFT code (50 atoms): 124 s on 16 vCPUs (AMD EPYC)."]}